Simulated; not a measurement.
{"step": "CH3OH* → CH3* + OH*", "face": "CoSi(100)", "about": "Part of a network of reactions for the thermal atomic layer deposition of CoSi on itself. The slab was cut from the crystal at rev-vdW-DF2's lattice (a = 4.419 Å), and is 7.5 Å thick, with its lowest 50% of atoms held and Co and Si outermost. In rev-vdW-DF2 it had the lowest surface energy, by only 1 to 3%, of 29 endings of 6 low-index faces that aren't polar, each in its smallest cell, at chemical potentials midway between those of the film's equilibria with its two neighbouring solids. In rev-vdW-DF2's tests of this slab with Cl, CO and an adatom, a finer k-mesh than the energies' moved an energy of adsorption by up to 0.008 eV (0.5%), a wider cell (where the site was the same) by 0.005 eV (0.3%), and more held layers by 0.01 eV (0.7%), where the percentages are of those energies' mean size. The clean slab has no moment in rev-vdW-DF2, but r²SCAN+rVV10 has a magnetic state that is 20 meV an atom lower, which isn't used.", "method": "Plane-wave PAW DFT in our DFT code. rev-vdW-DF2 made the structures and vibrations, from starts that learned potentials proposed, and r²SCAN+rVV10, optB88-vdW and RPBE are single points on those structures. optB88-vdW is close kin to rev-vdW-DF2, so their agreement shows little, and RPBE has no dispersion, so it binds large fragments too weakly. A star marks what is adsorbed. Each fragment is alone in its cell on a clean face, where a film that grows is crowded and rough. Energies are electronic, with no zero-point energy unless they say so. The slab is Co48Si48, with its lowest 48 atoms held, in a cell of 1.17 nm² by 25 Å, with a dipole correction. Its k-mesh is 2×2 shifted for structures and 3×3 for energies, which are extrapolated from a Gaussian smearing of 0.2 eV. Each energy had a search for lower electronic states. rev-vdW-DF2's also tested for a magnet, and the other methods have spin only where it found one. Wavenumbers are with the slab held still, so by the reduced mass the stretch of a bond to one of its atoms is too low, by up to about half where that atom is much the lighter. Reactants and products are each at their lowest found, and apart, from runs that aren't among those timed here. Free molecules and solids were relaxed in rev-vdW-DF2 too, in cells and meshes of their own, and each method has one cutoff for them and the slab. Atoms count as bonded within 1.22 times the sum of their covalent radii plus 0.1 Å, and hollows of different stacking aren't told apart.", "search": "The learned potential PET-MAD began 18 scans and 40 guesses with the bonds half made, and refined the lowest, which it also tried at 24 other places. Another learned potential climbed from 32 copies of the lowest tops. DFT tried 4 of the lowest paths, and a lower one may exist. Moves between sites and conformers are taken to be faster than the step. One calculator jumped between all these structures, which is the likely cause of any warning on its trajectory's energy.", "known_errors": ["Against 15 barriers of small molecules on Ru, Rh, Ir and NiAl, derived from measurements (three are those of functionals that match molecular beams, one of them RPBE), the mean absolute error was 0.41 eV (46% of the mean size) in rev-vdW-DF2, 0.50 (55%) in r²SCAN+rVV10, 0.35 (39%) in optB88-vdW and 0.16 (18%) in RPBE. On average rev-vdW-DF2 put the 7 from the gas 0.56 eV (77%) too low, the 5 splittings on the surface 0.29 eV (31%) too low and the 3 recombinations 0.28 eV (22%) too high. In rev-vdW-DF2, 29 differences between them of over 0.2 eV (0.87 on average) were 58% off, and 86% had the right sign. So rev-vdW-DF2 missed our pass mark (0.2 eV and 25%, with differences under 50% off and 85% right in sign). RPBE met it. Trends between faces are barely tested. No measured case had a halogen, a precursor or a large ligand, or was on Mo or a silicide.", "A random 162 steps were searched again on PET-MAD alone, about three times as hard and from another seed. In rev-vdW-DF2 its top was over 0.1 eV lower (about 14% of a typical barrier) in 24, and that much higher in 11. Only 10 of the lower ones were converged saddles that lead to the products, and those were at most 0.5 eV lower.", "As a test of the program alone, VASP made r²SCAN+rVV10 single points on the same structures for 1099 steps of smaller fragments without spin. Its barriers differed from our DFT code's by a mean 0.004 eV (0.6% of their mean size), and by at most 0.03."], "outcome": "The top is a saddle that was converged on DFT's forces, with a negative curvature along its mode. DFT relaxations from its two sides gave the structures before and after it. Those could stop at 0.05 eV/Å, so either may be a shelf and no true minimum.", "top_above_the_reactants_eV": {"rev-vdW-DF2": 1.43, "r²SCAN+rVV10": 1.62, "optB88-vdW": 1.39, "RPBE": 1.39, "range": "0.23 eV, 16% of their mean size (0.23 eV without RPBE)"}, "top_above_the_free_molecule_eV": {"rev-vdW-DF2": 0.6, "r²SCAN+rVV10": 0.62, "optB88-vdW": 0.53, "RPBE": 1.12, "range": "0.59 eV, 82% of their mean size (0.09 eV without RPBE)", "signs": "agree"}, "reaction_energy_eV": {"rev-vdW-DF2": -1.03, "r²SCAN+rVV10": -1.2, "optB88-vdW": -1.02, "RPBE": -0.97, "range": "0.23 eV, 22% of their mean size (0.18 eV without RPBE)", "signs": "agree"}, "rates": {"about": "By transition-state theory, at kT/h over the highest in free energy of the top and the two sides, with no tunnelling, diffusion or count of equivalent paths. Where two fragments meet, a constant is per site, and is to be multiplied by both coverages. The adsorbate's atoms vibrate harmonically on a rigid slab, with imaginary modes and those under 50 cm⁻¹ raised to that, which understates the entropy of what is loosely bound.", "°C": [200, 300, 400], "forward": {"rev-vdW-DF2_zero_point_change_to_the_top_eV": -0.16, "rev-vdW-DF2_prefactor_over_the_top_at_300_°C_per_s": "2.7e+13", "log10_rate_constant_per_s": {"rev-vdW-DF2": [-0.2, 2.3, 4.0], "r²SCAN+rVV10": [-2.2, 0.6, 2.6], "optB88-vdW": [0.2, 2.6, 4.3], "RPBE": [0.2, 2.6, 4.3], "range": [2.4, 2.0, 1.7], "range_without_RPBE": [2.4, 2.0, 1.7]}}, "backward": {"rev-vdW-DF2_zero_point_change_to_the_top_eV": -0.05, "rev-vdW-DF2_prefactor_over_the_top_at_300_°C_per_s": "2.9e+14", "log10_rate_constant_per_s": {"rev-vdW-DF2": [-11.4, -6.8, -3.5], "r²SCAN+rVV10": [-15.1, -9.9, -6.2], "optB88-vdW": [-10.8, -6.3, -3.1], "RPBE": [-10.2, -5.8, -2.7], "range": [4.9, 4.1, 3.5], "range_without_RPBE": [4.3, 3.6, 3.1]}}, "from_the_gas": {"about": "Of an ideal gas that is trapped at every collision, and then either leaves or takes this step, on 15 sites a nm².", "collisions_per_site_and_s_at_10_Pa": [14000.0, 13000.0, 12000.0], "log10_chance_per_collision": {"rev-vdW-DF2": [-8.4, -7.2, -6.4], "r²SCAN+rVV10": [-8.6, -7.4, -6.6], "optB88-vdW": [-7.7, -6.7, -5.9], "RPBE": [-13.9, -11.8, -10.3], "range": [6.2, 5.1, 4.4], "range_without_RPBE": [0.9, 0.7, 0.7]}}}, "in_rev-vdW-DF2": {"apart": {"CH3OH*": "O to 1 Co", "CH3*": "C to 1 Co and 1 Si; H to 1 Co", "OH*": "O to 1 Co and 1 Si"}, "along_the_path": {"before": {"eV_against_the_top_on_the_structures_mesh": -1.02, "parting_C1–O5_Å": 1.46, "bonded": "O to 1 Si"}, "top": {"eV_against_the_top_on_the_structures_mesh": 0.0, "parting_C1–O5_Å": 2.1, "bonded": "O to 1 Si"}, "after": {"eV_against_the_top_on_the_structures_mesh": -2.21, "parting_C1–O5_Å": 3.16, "bonded": "C to 1 Co; O to 1 Co and 1 Si"}}, "at_the_top": {"bonds_to_the_slab_Å": {"O5–Si(s)": [1.82]}, "own_bonds_Å": {"C1–H2": 1.09, "C1–H3": 1.09, "C1–H4": 1.09, "O5–H6": 0.98}, "bader_charge_e": -0.48, "bader_charges_e": {"C1": 0.01, "H2": 0.06, "H3": 0.05, "H4": 0.06, "O5": -1.22, "H6": 0.56}, "work_function_eV": {"clean": 4.79, "with_it": 4.2}, "moment_of_the_cell_μB": 0.35, "largest_move_of_a_slab_atom_Å": 0.09, "wavenumbers_cm-1": "388i 49 59 81 145 189 386 575 614 624 852 890 1356 1366 3015 3190 3193 3524", "structure_Å": "C1 0.00 0.00 2.98; H2 -0.98 0.39 2.70; H3 0.47 0.38 3.89; H4 0.29 -0.98 2.60; O5 1.03 1.16 1.56; H6 1.81 1.49 2.07; Si(s) 1.64 0.43 0.01"}}, "notes": ["No barrier was sought between the gas and its adsorbed state."], "doubts": ["Some of these results are doubtful; see the notes after them."], "notes_on_the_results": {"doubts": ["OH* has a moment, but r²SCAN+rVV10 would make the whole slab a magnet. So that method ran without spin, and its energy includes rev-vdW-DF2's change with spin, of -0.00 eV.", "The top has a moment, but r²SCAN+rVV10 would make the whole slab a magnet. So that method ran without spin, and its energy includes rev-vdW-DF2's change with spin, of -0.04 eV."]}, "run_times": ["a search for a fragment's poses with the learned potential PET-MAD (102 atoms): 423 s on 16 vCPUs (AMD EPYC).", "a search for a step's saddles with the learned potential PET-MAD (102 atoms): 2,742 s on 16 vCPUs (AMD EPYC).", "rev-vdW-DF2 search for a saddle and its ends in our DFT code, with the learned potential PET-MAD choosing the steps, 3 runs (102 atoms): 683 to 2,591 s each on 16 vCPUs (AMD EPYC).", "rev-vdW-DF2 relaxation of a slab in our DFT code (96 atoms): 26 s on 16 vCPUs (AMD EPYC).", "rev-vdW-DF2 single point on a slab in our DFT code, with a search for lower electronic states, 5 runs (96 to 102 atoms): 18 to 848 s each on 16 vCPUs (AMD EPYC).", "r²SCAN+rVV10 single point on a slab in our DFT code, with a search for lower electronic states, 3 runs (96 to 102 atoms): 173 to 246 s each on 16 vCPUs (AMD EPYC).", "optB88-vdW single point on a slab in our DFT code, with a search for lower electronic states (96 atoms): 42 s on 16 vCPUs (AMD EPYC).", "RPBE single point on a slab in our DFT code, with a search for lower electronic states (96 atoms): 36 s on 16 vCPUs (AMD EPYC).", "searches for saddles and their ends with a learned potential, and not DFT (102 atoms): 11 s on one shared H100.", "optB88-vdW single point on a slab in our DFT code, with a search for lower electronic states, 2 runs (102 atoms): 888 to 1,376 s each on 32 vCPUs (AMD EPYC).", "RPBE single point on a slab in our DFT code, with a search for lower electronic states, 2 runs (102 atoms): 579 to 649 s each on 32 vCPUs (AMD EPYC).", "rev-vdW-DF2 force constants of an adsorbate by finite differences in our DFT code, 2 runs (102 atoms): 688 to 1,202 s each on 16 vCPUs (AMD EPYC).", "rev-vdW-DF2 single point on a slab in our DFT code, with a search for lower electronic states (102 atoms): 466 s on 32 vCPUs (AMD EPYC)."]}